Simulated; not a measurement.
{"formula": "Bi2Se3", "space_group": "P-3m1", "property": "electronic permittivity and Born charges", "method": {"name": "HSE06 perturbation theory, with the ions held, on the structure from r²SCAN+rVV10", "program": "dft", "known_error": "In our tests of HSE06 on 19 crystals without moments, the electronic permittivity was typically 2% from the measured one, and at worst 35% too low."}, "notes": ["The indices and the reflectance, at normal incidence, hold well below the gap and above the vibrations, and the polarisability is by Clausius and Mossotti's relation. A single permittivity is a mean over directions, and the single index and the reflectance follow from the mean electronic permittivity. The principal indices are listed lowest first, and the birefringence is their spread.", "Tensors have x along a and y in the plane of a and b, and a Born tensor is that of the atom at its site's listed position, with a row for each direction of the field. An element's sites are numbered in the structure's order.", "The structure's stability wasn't tested in HSE06.", "The remaining notes are on the crystal's structure and ground state.", "The ground state's two gaps alone don't show whether spin–orbit coupling has inverted the bands.", "Without spin–orbit coupling, the gap in r²SCAN+rVV10 of a compound of Pb, Bi or Po can be far wider than the real one, as it is in PbTe and Bi₂Te₃.", "With spin–orbit coupling a gap in r²SCAN+rVV10 is usually too narrow, unless the bands are inverted, so it needn't be nearer the real one than the gap without."], "caution": "Some of these results are doubtful; see the notes after them.", "structure": {"cell": {"a": 4.137, "c": 9.974}, "sites": [["Bi", "2d", "1/3", "2/3", 0.1941], ["Se", "1a", 0, 0, 0], ["Se", "2d", "1/3", "2/3", 0.65]], "relaxed_in": "r²SCAN+rVV10", "starting_structure": "a calculated one from the Alexandria database"}, "values": {"electronic_permittivity": 13.5, "refractive_index": 3.68, "principal_refractive_indices": [2.994, 3.979, 3.979], "birefringence": 0.985, "reflectance_below_the_gap": 0.328, "electronic_polarisability_Å3_per_formula_unit": 28.5, "electronic_permittivity_tensor": [[15.8, 0, 0], [0, 15.8, 0], [0, 0, 8.96]], "born_charges_e": [{"site": "Bi", "mean": 5.0, "tensor": [[6.38, 0, 0], [0, 6.38, 0], [0, 0, 2.24]]}, {"site": "Se1", "mean": -4.03, "tensor": [[-4.67, 0, 0], [0, -4.67, 0], [0, 0, -2.76]]}, {"site": "Se2", "mean": -2.98, "tensor": [[-4.05, 0, 0], [0, -4.05, 0], [0, 0, -0.86]]}]}, "measured": ["Measured on Bi2Se3 (R-3m): electronic permittivity 29 (in the basal plane).", "Measured on Bi2Se3 (phase not stated): electronic permittivity 29 (in the basal plane, 15 K, infrared reflectance).", "Measured on Bi2Se3 (R-3m): electronic permittivity 25.6 (in the basal plane, infrared reflectivity)."], "ground_state": {"method": "r²SCAN+rVV10", "program": "dft", "energy_above_hull_meV_per_atom": 0, "magnetic_order": "none"}, "notes_on_the_results": {"notes": ["The field's first k-mesh was too coarse, so HSE06's response is from a finer one.", "Where the gap without exact exchange is narrow or closed, as it is here, HSE06's electronic permittivity can be far off. In our test on PbS, as HSE06 relaxed it, it was 24% too low.", "Spin–orbit coupling more than halves the gap in r²SCAN+rVV10, so these values, which leave it out, may be far off.", "The remaining notes are on the crystal's structure and ground state.", "The crystal's relaxation began in space group C2/m with 5 atoms in the primitive cell, and ended within 0.03 Å of the higher symmetry of space group P-3m1."]}, "run_times": {"this_property": ["HSE06 single point (5 atoms, 54 k-points): 12 s on 16 vCPUs (AMD EPYC).", "HSE06 DFPT permittivity and Born charges with their ground state (5 atoms, 54 k-points): 9.6 min on 16 vCPUs (AMD EPYC).", "HSE06 DFPT permittivity and Born charges with their ground state (5 atoms, 243 k-points, 1,176-point k-mesh for the field's response in a reduced basis, 3,200-point k-mesh for the sum of the electric susceptibility, 18-point k-mesh for the exact exchange in that response): 23 min on 32 vCPUs (AMD EPYC).", "r²SCAN DFPT permittivity and Born charges with their ground state (5 atoms, 54 k-points): 83 s on 4 vCPUs (AMD EPYC).", "r²SCAN DFPT permittivity and Born charges with their ground state (5 atoms, 243 k-points, 1,176-point k-mesh for the field's response in a reduced basis, 3,200-point k-mesh for the sum of the electric susceptibility): 3.1 min on 16 vCPUs (AMD EPYC).", "Together these used 16 vCPU-hours."]}}